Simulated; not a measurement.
{"material": "amorphous SiO₂/largely crystalline HfO₂ with an oxide layer of 50% B and 50% Mg", "family": "dipole layers between amorphous silica and largely crystalline hafnia", "design": {"dopant": "Mg", "codopant": "B", "share": 50}, "added_cations_1e14_per_cm2": {"B": 3.63, "Mg": 3.63}, "method": "Learned potentials made this structure. NEP89 quenched the two films, and PET-MAD relaxed them, and then, with every mass set to 25 u, melted the middle of the stack at 5000 K, held it at 3200 K for 4.5 ps, cooled it to 1400 K in 9 ps and then to 100 K, and relaxed it. r²SCAN at 500 eV (PAW, Γ point, dipole correction) then relaxed it for up to 12 steps, towards 0.12 eV/Å. Atoms tagged 0 stayed where the potentials put them, and those tagged 2 moved as one body. The undoped stacks' and crystalline oxides' values were calculated beforehand in the DFT code, with the same PAW files. A threshold shift is the vacuum step of a blank, which is the same stack with a layer of HfO₂, less this stack's.", "check_against_measurements": "This method missed its check: for six elements, differences between mean shifts were 0.32 V off, where 0.25 was allowed and predicting no change gives 0.44. That supports a large change's direction, and not its size. The other quantities are unchecked.", "limits": "There is no silicon channel, gate metal or fixed charge, and the layer was put at the interface by hand. The potentials have no explicit long-range electrostatics. PET-MAD's energies favour large dipoles more than r²SCAN's do, so it probably exaggerates differences between layers. The slab's free faces can set its gap. The melt's height is fixed by an assumed volume for each oxide, which the added thickness mostly repeats.", "note": "This is one small glass. Its step scatters from glass to glass by 0.6 to 1.2 V, depending on the layer, so only the mean of many is a prediction. A state's shares are as the DFT code divides it among the atoms, and another division would give other shares.", "zero_of_the_shifts": "The blank only adds HfO₂ to HfO₂, which should shift nothing, yet its vacuum step lies 0.26 ± 0.05 V from that of the stack with no layer, for an unknown cause. So the zero of these shifts is unsure by about that much, and those from the blank were mostly more negative than the measured ones. This layer's mean shift is negative from the blank and positive from the stack with no layer, so the calculation doesn't show which way it moves a threshold.", "threshold_shift_of_all_cells_V": {"mean": -0.23, "standard_error": 0.079, "cells": 127, "mean_from_the_stack_with_no_layer": 0.039}, "r2SCAN": {"vacuum_step_hafnia_less_silica_eV": -1.921, "slab_gap_eV": 3.745, "highest_filled_state_shares": {"O": 0.94, "Si": 0.0, "Hf": 0.04, "Mg": 0.01, "B": 0.0}, "lowest_empty_state_shares": {"O": 0.4, "Si": 0.0, "Hf": 0.6, "Mg": 0.0, "B": 0.0}, "threshold_shift_V": 0.582, "largest_force_left_eV_per_angstrom": 0.07, "dopants": {"B": {"effective_coordination_number": 2.99, "oxygen_bond_angstrom": 1.373, "share_of_its_oxygens_on_Si": 0.33, "share_of_its_oxygens_on_Hf": 0.67}, "Mg": {"effective_coordination_number": 4.07, "oxygen_bond_angstrom": 2.036, "share_of_its_oxygens_on_Si": 0.14, "share_of_its_oxygens_on_Hf": 0.93}}, "Si_O_Si_bridges": 40, "oxygens_on_one_Si": 16, "O_O_bonds": 0}, "structure_from_the_learned_potentials": {"cell_angstrom": [10.5, 10.5, 29.0], "elements": "O Si O O O O Si O O O Si O O O Si O O Si O Si O Si O O O Si O Si Si O Si Si O O O O Si O O O O O Si O O O O O Si Si Si Si O O O O O O O O Si O O Si Si Si O O Si O Si O Hf O O O Hf Hf Hf O O O Hf Hf O O O Hf Hf O O Hf O O O O Hf O O Hf Hf Hf O O O O O O Hf O Hf O O O O O Hf O Hf Hf O Hf O Hf O O O O O O Hf O Hf O O O O O Hf Hf O O O O Mg O O B O Mg O Mg O B O B O Mg O O B O", "tags": "101011110110010110111010100010111101110000100001001010100100000101101100222222211122122112121111122112221122211121212121212121212211221212111211111111111111111111", "positions_angstrom": [[2.643, 4.682, 15.436], [9.276, 6.598, 9.069], [3.307, 10.422, 11.708], [2.996, 5.014, 5.352], [4.798, 3.601, 12.052], [6.778, 7.217, 12.12], [10.239, 2.66, 11.96], [10.061, 9.127, 12.57], [1.563, 6.036, 7.083], [8.65, 6.2, 10.507], [10.251, 10.25, 11.491], [9.256, 2.443, 7.637], [2.486, 1.594, 9.076], [6.39, 7.899, 14.659], [8.118, 1.306, 7.526], [8.929, 0.13, 10.59], [4.987, 5.669, 19.769], [5.619, 5.34, 8.623], [10.12, 1.122, 12.603], [2.652, 9.526, 10.551], [8.937, 6.177, 13.109], [3.418, 9.474, 7.606], [10.129, 3.811, 13.084], [8.483, 7.932, 8.551], [9.117, 2.691, 10.768], [4.455, 5.193, 6.055], [5.246, 6.572, 5.693], [1.819, 4.564, 6.42], [8.174, 3.101, 16.002], [4.248, 5.209, 7.713], [4.084, 4.69, 11.089], [1.831, 2.923, 9.824], [0.237, 6.005, 14.755], [1.198, 2.614, 11.275], [0.328, 7.123, 9.016], [4.897, 8.933, 12.65], [6.392, 8.458, 13.118], [3.02, 3.986, 10.094], [0.644, 3.569, 8.924], [4.739, 2.2, 7.769], [10.146, 8.079, 6.641], [4.772, 8.794, 7.03], [7.84, 6.022, 11.91], [6.522, 4.073, 8.104], [7.016, 1.912, 6.492], [3.622, 9.763, 9.209], [6.17, 6.789, 8.151], [7.357, 9.749, 13.01], [5.922, 2.996, 7.013], [5.887, 7.631, 6.778], [8.02, 1.492, 10.409], [8.675, 8.676, 7.125], [7.064, 0.127, 15.538], [8.685, 10.321, 7.174], [1.511, 2.538, 16.53], [0.257, 4.085, 6.316], [2.465, 3.141, 6.941], [7.23, 4.519, 12.072], [2.119, 8.528, 7.459], [7.323, 1.287, 8.94], [10.026, 3.853, 7.77], [3.101, 0.407, 6.873], [5.366, 3.873, 5.753], [6.348, 3.156, 12.342], [0.922, 7.451, 7.522], [2.866, 3.418, 16.365], [6.775, 1.925, 11.341], [9.201, 5.213, 8.17], [9.618, 5.04, 14.07], [5.276, 5.328, 10.175], [3.167, 1.871, 7.621], [7.318, 8.254, 6.287], [9.743, 2.382, 22.118], [8.388, 9.386, 23.579], [3.138, 5.882, 23.589], [8.388, 5.882, 23.58], [9.756, 5.881, 22.112], [7.086, 4.13, 23.218], [9.756, 9.383, 22.11], [3.529, 7.179, 16.607], [8.913, 3.461, 17.479], [9.032, 1.883, 15.373], [1.841, 7.632, 23.219], [7.093, 7.633, 23.21], [10.274, 7.58, 18.206], [8.33, 0.646, 21.628], [5.938, 2.384, 23.647], [0.127, 2.241, 17.893], [6.311, 8.928, 16.32], [3.08, 4.125, 21.637], [7.333, 5.962, 19.202], [1.833, 0.634, 23.226], [6.949, 9.211, 19.822], [9.708, 6.032, 20.067], [1.325, 8.384, 15.799], [2.284, 7.382, 13.327], [5.449, 1.297, 15.041], [0.686, 2.382, 23.648], [5.609, 4.13, 21.834], [2.346, 3.941, 19.593], [5.293, 2.416, 18.139], [4.504, 5.883, 22.116], [0.36, 4.13, 21.835], [5.948, 5.888, 23.638], [9.409, 9.265, 15.141], [9.635, 9.259, 20.057], [3.092, 7.634, 21.634], [5.608, 0.636, 21.834], [4.491, 2.384, 22.125], [6.699, 1.163, 18.694], [3.017, 0.479, 19.518], [4.643, 9.96, 15.915], [5.949, 9.381, 23.64], [4.156, 2.515, 15.997], [5.618, 7.634, 21.822], [5.378, 8.307, 18.221], [7.086, 0.635, 23.217], [4.576, 9.566, 20.035], [4.503, 9.384, 22.118], [8.321, 0.444, 19.463], [3.129, 2.385, 23.607], [1.083, 7.636, 19.614], [8.33, 4.123, 21.63], [2.216, 6.629, 15.214], [0.696, 5.886, 23.642], [4.012, 0.85, 17.957], [3.137, 9.385, 23.59], [1.599, 1.93, 19.321], [0.36, 0.637, 21.835], [3.078, 0.646, 21.639], [8.805, 4.272, 19.398], [0.414, 4.06, 18.919], [1.835, 4.13, 23.225], [8.38, 2.384, 23.598], [1.068, 10.056, 10.537], [0.37, 7.633, 21.825], [9.244, 2.306, 19.915], [8.343, 7.635, 21.625], [8.666, 0.197, 14.185], [8.428, 7.723, 19.284], [2.101, 9.2, 18.849], [0.696, 9.38, 23.641], [2.271, 6.079, 19.365], [8.002, 8.591, 17.525], [0.006, 8.036, 14.072], [8.528, 4.444, 15.119], [9.729, 0.446, 17.956], [4.298, 10.176, 12.605], [2.671, 7.947, 10.994], [3.017, 9.12, 16.712], [3.366, 5.857, 11.93], [4.011, 6.724, 18.412], [4.125, 2.445, 19.987], [5.654, 9.05, 19.344], [6.536, 3.865, 19.147], [2.782, 7.103, 12.078], [6.556, 2.545, 13.813], [10.014, 9.069, 16.933], [4.608, 0.689, 13.423], [6.629, 2.779, 16.441], [6.196, 5.172, 19.406], [3.407, 3.919, 17.888]]}, "structure_after_r2SCAN": {"cell_angstrom": [10.5, 10.5, 29.0], "elements": "O Si O O O O Si O O O Si O O O Si O O Si O Si O Si O O O Si O Si Si O Si Si O O O O Si O O O O O Si O O O O O Si Si Si Si O O O O O O O O Si O O Si Si Si O O Si O Si O Hf O O O Hf Hf Hf O O O Hf Hf O O O Hf Hf O O Hf O O O O Hf O O Hf Hf Hf O O O O O O Hf O Hf O O O O O Hf O Hf Hf O Hf O Hf O O O O O O Hf O Hf O O O O O Hf Hf O O O O Mg O O B O Mg O Mg O B O B O Mg O O B O", "tags": "101011110110010110111010100010111101110000100001001010100100000101101100222222211122122112121111122112221122211121212121212121212211221212111211111111111111111111", "positions_angstrom": [[2.883, 4.499, 15.362], [9.276, 6.598, 9.069], [3.301, 10.238, 11.759], [2.996, 5.014, 5.352], [4.865, 3.559, 12.042], [6.884, 7.119, 12.057], [10.301, 2.565, 11.926], [10.092, 9.037, 12.472], [1.563, 6.036, 7.083], [8.742, 6.146, 10.517], [10.282, 10.167, 11.393], [9.256, 2.443, 7.637], [2.486, 1.594, 9.076], [6.576, 7.715, 14.569], [8.118, 1.306, 7.526], [8.954, 0.066, 10.521], [5.332, 5.422, 19.664], [5.619, 5.34, 8.623], [10.206, 1.009, 12.518], [2.67, 9.432, 10.528], [9.046, 6.057, 13.114], [3.418, 9.474, 7.606], [10.214, 3.694, 13.062], [8.483, 7.932, 8.551], [9.162, 2.612, 10.758], [4.455, 5.193, 6.055], [5.246, 6.572, 5.693], [1.819, 4.564, 6.42], [8.45, 2.892, 15.944], [4.248, 5.209, 7.713], [4.134, 4.646, 11.092], [1.852, 2.932, 9.805], [0.422, 5.822, 14.717], [1.256, 2.574, 11.254], [0.328, 7.123, 9.016], [4.978, 8.777, 12.614], [6.497, 8.341, 13.056], [3.045, 3.987, 10.092], [0.644, 3.569, 8.924], [4.739, 2.2, 7.769], [10.146, 8.079, 6.641], [4.772, 8.794, 7.03], [7.944, 5.92, 11.91], [6.522, 4.073, 8.104], [7.016, 1.912, 6.492], [3.622, 9.763, 9.209], [6.17, 6.789, 8.151], [7.43, 9.658, 12.971], [5.922, 2.996, 7.013], [5.887, 7.631, 6.778], [8.047, 1.437, 10.394], [8.675, 8.676, 7.125], [7.323, -0.067, 15.499], [8.685, 10.321, 7.174], [1.822, 2.316, 16.444], [0.257, 4.085, 6.316], [2.465, 3.141, 6.941], [7.317, 4.43, 12.052], [2.119, 8.528, 7.459], [7.323, 1.287, 8.94], [10.026, 3.853, 7.77], [3.101, 0.407, 6.873], [5.366, 3.873, 5.753], [6.407, 3.088, 12.329], [0.922, 7.451, 7.522], [3.162, 3.22, 16.261], [6.807, 1.858, 11.324], [9.201, 5.213, 8.17], [9.747, 4.917, 14.058], [5.303, 5.315, 10.177], [3.167, 1.871, 7.621], [7.318, 8.254, 6.287], [10.118, 2.129, 22.013], [8.763, 9.133, 23.473], [3.512, 5.629, 23.483], [8.762, 5.629, 23.474], [10.13, 5.628, 22.006], [7.461, 3.876, 23.112], [10.13, 9.13, 22.004], [3.746, 6.938, 16.518], [9.261, 3.195, 17.393], [9.253, 1.704, 15.21], [2.216, 7.379, 23.113], [7.467, 7.38, 23.104], [10.622, 7.321, 18.079], [8.704, 0.393, 21.523], [6.313, 2.131, 23.541], [0.477, 1.987, 17.822], [6.597, 8.722, 16.232], [3.454, 3.872, 21.532], [7.683, 5.718, 19.112], [2.208, 0.381, 23.12], [7.31, 8.95, 19.703], [10.074, 5.794, 19.96], [1.57, 8.193, 15.751], [2.24, 7.33, 13.241], [5.672, 1.062, 14.936], [1.06, 2.129, 23.542], [5.983, 3.877, 21.728], [2.694, 3.714, 19.492], [5.662, 2.18, 18.062], [4.878, 5.63, 22.01], [0.734, 3.877, 21.73], [6.322, 5.634, 23.533], [9.67, 9.056, 15.025], [10.012, 8.982, 19.948], [3.466, 7.381, 21.528], [5.982, 0.383, 21.728], [4.866, 2.131, 22.019], [7.065, 0.927, 18.637], [3.398, 0.241, 19.409], [4.905, 9.702, 15.795], [6.323, 9.128, 23.534], [4.426, 2.306, 15.869], [5.993, 7.381, 21.716], [5.706, 8.054, 18.116], [7.461, 0.382, 23.112], [4.946, 9.32, 19.934], [4.877, 9.131, 22.012], [8.687, 0.19, 19.359], [3.504, 2.132, 23.501], [1.406, 7.405, 19.498], [8.705, 3.87, 21.524], [2.393, 6.439, 15.134], [1.071, 5.633, 23.537], [4.398, 0.608, 17.85], [3.512, 9.132, 23.484], [1.967, 1.68, 19.219], [0.734, 0.384, 21.729], [3.453, 0.393, 21.534], [9.168, 4.025, 19.304], [0.76, 3.814, 18.832], [2.209, 3.876, 23.119], [8.754, 2.131, 23.492], [1.101, 9.976, 10.458], [0.745, 7.38, 21.72], [9.617, 2.045, 19.813], [8.718, 7.382, 21.519], [8.882, -0.021, 14.097], [8.778, 7.462, 19.143], [2.454, 8.971, 18.751], [1.07, 9.127, 23.536], [2.602, 5.833, 19.287], [8.33, 8.328, 17.401], [0.277, 7.893, 13.875], [8.696, 4.3, 15.132], [10.069, 0.194, 17.842], [4.369, 10.018, 12.578], [2.694, 7.831, 10.904], [3.29, 8.881, 16.619], [3.44, 5.806, 11.972], [4.332, 6.475, 18.292], [4.494, 2.19, 19.893], [6.012, 8.791, 19.237], [6.895, 3.622, 19.071], [2.805, 7.03, 12.018], [6.644, 2.455, 13.782], [10.33, 8.806, 16.792], [4.737, 0.553, 13.338], [6.924, 2.559, 16.414], [6.549, 4.927, 19.311], [3.732, 3.692, 17.785]]}, "run_times": ["melt and quench of 2 cells with the learned potential PET-MAD, 64 runs (162 atoms): 2,674 to 4,575 s each on 4 vCPUs (AMD EPYC, Intel Xeon).", "r²SCAN relaxation, 128 runs (162 atoms): 99 to 1,332 s each on 16 vCPUs (AMD EPYC, Intel Xeon).", "HSE06 single point, 4 runs (162 atoms): 365 to 832 s each on 16 vCPUs (AMD EPYC, Intel Xeon)."]}